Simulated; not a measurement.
{"formula": "BaAgN", "space_group": "C2/m", "property": "Bader charges", "method": {"name": "r²SCAN+rVV10, with Bader's analysis of the density", "program": "our DFT code", "known_error": "In our tests on over 100 crystals, our DFT code's and VASP's mean charges of an element differed by 0.01 e in the median, and by about 0.3 e at most, in perchlorates, where our DFT code's match a calculation with all the electrons."}, "notes": ["A Bader charge is not an oxidation state: in a salt it's usually smaller, and in an alloy it also counts how the atoms share the space.", "Our own script averages the atoms' charges, and gives any maximum of the density on a bond between two like atoms of a non-metal or metalloid to those atoms.", "Electrons between the atoms, as in an electride, count as an atom's unless the density has a maximum there."], "structure": {"cell": {"a": 8.112, "b": 4.486, "c": 7.967, "beta": 105.46}, "sites": [["Ag", "4i", 0.1612, 0, -0.0097], ["Ba", "4i", 0.4128, 0, 0.6932], ["N", "4i", 0.0781, 0, 0.5387]], "relaxed_in": "r²SCAN+rVV10", "starting_structure": "a calculated one from the Alexandria database"}, "values": {"mean_charges_e": {"Ag": -0.5, "Ba": 1.29, "N": -0.79}, "mean_basin_volumes_Å3": {"Ag": 26.9, "Ba": 27.4, "N": 15.6}}, "ground_state": {"method": "r²SCAN+rVV10", "program": "our DFT code", "energy_above_hull_meV_per_atom": 69, "magnetic_order": "none"}, "run_times": {"this_property": ["Our DFT code, r²SCAN+rVV10 single point with Bader charges (6 atoms, 675 k-points, spin-polarised): 3.5 min on 16 vCPUs (AMD EPYC)."]}}